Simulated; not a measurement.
{"formula": "Cs4NaAu3", "space_group": "Pmm2", "property": "Mössbauer parameters", "of": {"nucleus": "197Au"}, "method": {"name": "r²SCAN", "program": "dft", "known_error": "Those of linear gold(I) were 11 to 38% too small, and those of square-planar gold(III) up to 1.9 mm/s off, most of all where the measured one is near zero."}, "notes": ["Spin–orbit coupling is left out, which can move the gradients at and beside Au. In our tests it moved some heavy elements' by next to nothing, and Bi's in Bi₂Se₃ by over half.", "Where the asymmetry is near 1, the signs and Vzz's axis say little.", "The line was fitted to shifts from −1.47 to +2.45 mm/s, so one outside that range may be further off."], "values": {"sites": {"Au1": {"isomer_shift_mm_per_s": null, "quadrupole_splitting_mm_per_s": 1.87, "Vzz_1e21_V_per_m2": 15.9, "asymmetry": 0.83, "Vzz_axis": "along b"}, "Au2": {"isomer_shift_mm_per_s": null, "quadrupole_splitting_mm_per_s": -1.08, "Vzz_1e21_V_per_m2": -9.32, "asymmetry": 0.78, "Vzz_axis": "along a"}, "Au3": {"isomer_shift_mm_per_s": null, "quadrupole_splitting_mm_per_s": 1.84, "Vzz_1e21_V_per_m2": 16.1, "asymmetry": 0.71, "Vzz_axis": "along b"}}}, "structure": {"cell": {"a": 5.14, "b": 5.19, "c": 13.53}, "sites": [["Cs", "1a", 0, 0, 0], ["Cs", "1b", 0, 0.5, 0.4461], ["Cs", "1c", 0.5, 0, 0.2499], ["Cs", "1d", 0.5, 0.5, 0.7777], ["Na", "1a", 0, 0, 0.6497], ["Au", "1b", 0, 0.5, 0.1789], ["Au", "1c", 0.5, 0, 0.539], ["Au", "1d", 0.5, 0.5, 0.0653]], "relaxed_in": "r²SCAN", "starting_structure": "a calculated one from the Alexandria database"}, "ground_state": {"method": "r²SCAN", "program": "dft", "energy_above_hull_meV_per_atom": 43, "magnetic_order": "none"}, "notes_on_the_results": {"notes": ["The parameters are for atoms at rest. Velocities are for the γ ray of 77.3 keV. The splitting has the sign of eQVzz, for the ground level's tabulated quadrupole moment Q of +547 mb (Stone, IAEA, INDC(NDS)-0833, 2021). A site's number counts its element's sites in the structure's order.", "At Au1 the isomer shift comes out as +6.81 mm/s.", "At Au2 the isomer shift comes out as +7.24 mm/s.", "At Au3 the isomer shift comes out as +6.77 mm/s.", "By Löwdin's projections in the DFT code, Au1's d orbitals hold 9.80 electrons, and dxy + dx²−y² − (dxz + dyz)/2 − dz² is 0.00, with z along the axis of Vzz; Au2's d orbitals hold 9.86 electrons, and dxy + dx²−y² − (dxz + dyz)/2 − dz² is 0.00, with z along the axis of Vzz; Au3's d orbitals hold 9.80 electrons, and dxy + dx²−y² − (dxz + dyz)/2 − dz² is 0.00, with z along the axis of Vzz. These counts move charge from anions to cations, so they compare only between sites with like neighbours, and to about 0.03 electron. A positive imbalance makes Vzz more positive, but uneven p orbitals, which aren't counted, often outweigh it.", "The isomer shift is against a source in Pt, from the density at the nucleus by a straight line that is fitted to the measured shifts of 12 sites. It misses those by nearly a fifth of their range, so the shift isn't given as a value."]}, "run_times": {"this_property": ["r²SCAN single point with electric field gradients (8 atoms, 1,170 k-points): 5.4 min on 4 vCPUs (Intel Xeon).", "r²SCAN single point with electric field gradients on a coarser k-mesh as a check (8 atoms, 528 k-points): 2.3 min on 4 vCPUs (Intel Xeon).", "r²SCAN single point (8 atoms, 240 k-points): 70 s on 4 vCPUs (Intel Xeon).", "Together these used 36 vCPU-minutes."]}}